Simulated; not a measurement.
{"formula": "ZrGeTe4", "space_group": "Cmc2_1", "property": "point defect", "of": {"defect": "Zr vacancy"}, "method": {"name": "r²SCAN+rVV10 supercell at one k-point, searched from several starting structures in PBEsol, corrected for its size, and set against HSE06's band edges", "program": "VASP 6.6.1, with our DFT code for the band edges and the permittivity, and pydefect 0.10.1 for the correction"}, "notes": ["Charges from +2 to −4 were calculated, in a supercell of 48 atoms whose images lie 10.1 Å apart. There, at one mean-value k-point, away from Γ, VASP relaxed 57 defect structures with PBEsol, and then, with r²SCAN+rVV10, the best at each charge that the defect held. A relaxation stops, often at its first step in the second functional, once it is predicted to gain under 4 meV more in the first or 8 meV in the second, and that gain is counted. One that runs out of steps may have up to 50 meV left. The size correction (after Kumagai and Oba) uses a static permittivity of 11 to 21 by axis."], "caution": "Some of these results are doubtful; see the notes after them.", "structure": {"cell": {"a": 4.007, "b": 16.194, "c": 11.078}, "sites": [["Zr", "4a", 0, 0.1529, 0], ["Ge", "4a", 0, 0.2716, 0.1911], ["Te", "4a", 0, 0.1208, 0.7264], ["Te", "4a", 0, 0.2217, 0.4233], ["Te", "4a", 0, 0.3994, 0.6859], ["Te", "4a", 0, 0.4815, 0.4698]], "relaxed_in": "r²SCAN+rVV10", "starting_structure": "a measured one from the Crystallography Open Database"}, "values": {"host_band_gap_eV": 0.75, "stable_charges": [0, -2], "transition_levels": [{"charges": "0/-2", "above_valence_band_eV": 0.46, "below_conduction_band_eV": 0.29}], "formation_energy_with_fermi_level_at_valence_band_top_eV": {"+1": 2.02, "0": 1.15, "-1": 1.95, "-2": 2.06, "-3": 3.12, "-4": 3.98}, "formation_energy_with_fermi_level_in_mid_gap_eV": 1.15, "growth_for_these_energies": {"favours_the_defect": "most", "chemical_potentials_from_elements_at_0_K_eV": {"Zr": -3.47}, "in_equilibrium_with": ["elemental Te", "solid GeTe from Alexandria"]}, "opposite_growth": {"chemical_potentials_from_elements_at_0_K_eV": {"Zr": -2.73}, "in_equilibrium_with": ["elemental Ge", "solid ZrTe₂ from the Materials Project"], "adds_to_formation_energy_eV": 0.74}}, "ground_state": {"method": "r²SCAN+rVV10", "program": "our DFT code", "energy_above_hull_meV_per_atom": 0, "magnetic_order": "none"}, "notes_on_the_results": {"notes": ["Aligned by the mean electrostatic potential, HSE06's valence-band top lies 0.15 eV below r²SCAN+rVV10's, and its conduction-band bottom 0.15 eV above r²SCAN+rVV10's, whose gap is 0.45 eV with the supercell's settings. These values leave out spin–orbit coupling, which narrows the ground state's gap by 0.09 eV. Unless it is said below, a deep level stays put while those edges move, so its depth changes by that edge's shift.", "The level (0/−2) takes more than one electron at once (negative U), and there the charge −1 lies 0.35 eV higher.", "At a charge of −2, one Ge atom nearby moves 3.3 Å, into the empty site, and then has 6 Te at 2.79 to 3.30 Å, and 10 atoms have between them formed 5 Ge–Te bonds of 2.79 to 2.98 Å and 2 Te–Te bonds of 2.83 to 2.96 Å. At a charge of 0, one Te atom nearby moves 3.1 Å, into the empty site, and then has 1 Ge at 2.81 Å and 5 Te at 2.90 to 3.19 Å.", "At a charge of −4 it or the atoms near it can rearrange, but the best such structure that was found misses being stable by 0.43 eV where it comes nearest: its nearest Ge (at first 2.86 Å away) moves about 0.35 Å inwards, and its 7 nearest Te (at first 2.98 to 3.07 Å away) move by up to 0.3 Å outwards and 0.2 Å inwards.", "At the higher charges, the vacancy's holes can bond the anions around it in many ways. So further starting structures brought those anions together, or moved one towards the empty site. The most promising new structures, if any, were also relaxed in r²SCAN+rVV10, and count where it finds them clearly lower. A still lower one isn't ruled out. That near the conduction-band bottom, and at so high a charge, (0/−2) may not lie in the gap at all, given the error of the correction for the cell's size.", "With the Fermi level at the valence-band top, the formation energy is 2.39 eV at a charge of +2. By these runs that charge is never stable, and in a larger cell the defect may not keep it.", "At a charge of +1, where it isn't stable, the last carriers may be the band's own, which only so small a cell holds near the defect. The size correction reaches 2.4 eV, so the energy at a charge of −3 and −4 is less sure. At a charge of −2 it has in effect become Ge on Zr's site beside a vacancy of Ge. At a charge of 0 it has in effect become Te on Zr's site beside a vacancy of Te. No barrier to that change was calculated, so a plain vacancy may persist, with other levels. Only the nearest neighbours are listed, so longer bonds may be left out.", "The remaining notes are on the crystal's structure and ground state.", "In r²SCAN+rVV10, a gap as narrow as this crystal's is often half the real one, or less."], "on_the_method": {"known_error": "This sort of defect wasn't checked systematically, but donors' levels deeper than 0.1 eV were 0.4 eV from measured ones on average, and anion vacancies' 0.6 eV; formation energies were 0.5 eV off for Schottky and Frenkel pairs, nearly all in halides, and a like calculation of neutral oxygen vacancies was 0.8 eV off."}}, "run_times": {"this_property": ["Our DFT code, r²SCAN single point, 2 runs (12 atoms): 9 s (24 k-points) and 18 s (120 k-points) on 4 vCPUs (AMD EPYC).", "Our DFT code, r²SCAN single point with band energies (12 atoms, 81 k-points, bands at 100 k-points): 24 s on 16 vCPUs (AMD EPYC).", "Our DFT code, r²SCAN single point with band energies (12 atoms, 81 k-points, bands at 18 k-points): 30 s on 4 vCPUs (AMD EPYC).", "Our DFT code, HSE06 single point with band energies (12 atoms, 81 k-points, bands at 4 k-points): 2.9 min on 32 vCPUs (AMD EPYC).", "Our DFT code, r²SCAN single point with band energies (12 atoms, 81 k-points, bands at 4 k-points): 23 s on 4 vCPUs (AMD EPYC).", "Our DFT code, r²SCAN DFPT Γ-point phonons, permittivity and Born charges with their ground state (12 atoms, 120 k-points, further k-points of its own for the field's response): 3.2 min on 16 vCPUs (AMD EPYC).", "pydefect, finite-size charge corrections, 54 runs: 2 to 3 s each on 4 vCPUs (AMD EPYC), summing to 1.9 min.", "Its runs, timed or not, include those on the perfect crystal, and any on an element, but not those behind its hull of competing phases."]}}